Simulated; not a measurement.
{"formula": "La4Zr3O12", "space_group": "P-1", "property": "electric field gradients and quadrupole couplings", "method": {"name": "r²SCAN", "program": "dft", "known_error": "In our tests on 74 crystals, 83 quadrupole couplings of various elements lay typically 10% from the measured ones, and within 25% four times in five, though small ones can be far off."}, "notes": ["The gradients are for atoms at rest. Vzz is the tensor's principal value of largest size. A coupling is the size of eQVzz/h, for the isotope's tabulated quadrupole moment Q (Stone, IAEA, INDC(NDS)-0833, 2021). A site's number counts its element's sites in the structure's order.", "The remaining notes are on the crystal's structure and ground state.", "The gap in r²SCAN is typically 20 to 30% too narrow, by our tests."], "caution": "Some of these results are doubtful; see the notes after them.", "structure": {"cell": {"a": 6.545, "b": 6.63, "c": 6.856, "alpha": 99.53, "beta": 97.07, "gamma": 100.71}, "sites": [["La", "2i", 0.2941, 0.1359, 0.6011], ["La", "2i", 0.3801, 0.701, 0.871], ["Zr", "1a", 0, 0, 0], ["Zr", "2i", 0.1546, 0.5958, 0.3372], ["O", "2i", 0.006, 0.3111, 0.1427], ["O", "2i", 0.0803, 0.8875, 0.2807], ["O", "2i", 0.1611, 0.4363, 0.5769], ["O", "2i", 0.3059, 0.0599, 0.9381], ["O", "2i", 0.3943, 0.8055, 0.5568], ["O", "2i", 0.4108, 0.5848, 0.1891]], "relaxed_in": "r²SCAN", "starting_structure": "a guess, made by putting other elements into another crystal's structure, and relaxing or resizing it with learned potentials"}, "values": {"sites": {"La1": {"Vzz_1e21_V_per_m2": -15.5, "asymmetry": 0.2, "Vzz_axis": "towards a neighbouring O", "isotope": "139La", "quadrupole_coupling_size_MHz": 77.2, "highest_NQR_line_MHz": 16.5}, "La2": {"Vzz_1e21_V_per_m2": -15.2, "asymmetry": 0.57, "Vzz_axis": "at 37° to its shortest bond (to O)", "isotope": "139La", "quadrupole_coupling_size_MHz": 75.9, "highest_NQR_line_MHz": 15.7}, "Zr1": {"Vzz_1e21_V_per_m2": 12.9, "asymmetry": 0.64, "isotope": "91Zr", "quadrupole_coupling_size_MHz": 54.9, "highest_NQR_line_MHz": 15.4}, "Zr2": {"Vzz_1e21_V_per_m2": -9.68, "asymmetry": 0.93, "isotope": "91Zr", "quadrupole_coupling_size_MHz": 41.2, "highest_NQR_line_MHz": 11.0}, "O1": {"Vzz_1e21_V_per_m2": -1.94, "asymmetry": 0.91, "isotope": "17O", "quadrupole_coupling_size_MHz": 1.2, "highest_NQR_line_MHz": 0.322}, "O2": {"Vzz_1e21_V_per_m2": 1.68, "asymmetry": 0.74, "isotope": "17O", "quadrupole_coupling_size_MHz": 1.04, "highest_NQR_line_MHz": 0.287}, "O3": {"Vzz_1e21_V_per_m2": 2.14, "asymmetry": 0.4, "isotope": "17O", "quadrupole_coupling_size_MHz": 1.33, "highest_NQR_line_MHz": 0.386}, "O4": {"Vzz_1e21_V_per_m2": 1.42, "asymmetry": 0.99, "isotope": "17O", "quadrupole_coupling_size_MHz": 0.879, "highest_NQR_line_MHz": 0.233}, "O5": {"Vzz_1e21_V_per_m2": 1.6, "asymmetry": 0.88, "isotope": "17O", "quadrupole_coupling_size_MHz": 0.988, "highest_NQR_line_MHz": 0.266}, "O6": {"Vzz_1e21_V_per_m2": -1.62, "asymmetry": 0.9, "isotope": "17O", "quadrupole_coupling_size_MHz": 1.0, "highest_NQR_line_MHz": 0.269}}}, "ground_state": {"method": "r²SCAN", "program": "dft", "energy_above_hull_meV_per_atom": 41, "magnetic_order": "none"}, "notes_on_the_results": {"notes": ["Where the asymmetry is near 1, Vzz's sign and axis say little.", "The remaining notes are on the crystal's structure and ground state.", "Learned potentials relaxed some other structures of this formula and put them higher, and DFT didn't calculate them, so one may still be lower."]}, "run_times": {"this_property": ["r²SCAN single point with electric field gradients (19 atoms, 150 k-points): 13 s on 16 vCPUs (AMD EPYC)."]}}